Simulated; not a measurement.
{"formula": "Mg2AsN3", "space_group": "Cmc2_1", "property": "shifts of the vibrations at Γ with pressure", "method": {"name": "harmonic modes at Γ, from force constants by perturbation theory in r²SCAN, in cells with 2% less and more volume, with the shape and atoms relaxed", "program": "The DFT code, with our own scripts for the modes and their slopes", "known_error": "In our tests on 14 insulators without moments, half of 62 measured slopes, all under 10 cm⁻¹ per GPa, were met within 0.4, and nine in ten within 1.1."}, "notes": ["A Grüneisen parameter is −d ln ν/d ln V, and a slope is that times the frequency over the bulk modulus, both at zero pressure and 0 K.", "Polar modes are taken at their transverse frequencies.", "In our tests, two codes' Grüneisen parameters differed by up to 0.15 for lines above 170 cm⁻¹, and mostly by up to 0.4 for those from 90 to 150, and none under 90 was compared.", "The remaining notes are on the crystal's structure and ground state.", "The gap in r²SCAN is typically 20 to 30% too narrow, by our tests."], "values": {"highest_mode_slope_cm-1_per_GPa": 5.8, "highest_mode_gruneisen_parameter": 0.97, "least_gruneisen_parameter_of_modes_from_50_cm-1": 0.31, "modes": [{"frequency_cm-1": 190, "symmetry": "A2", "allowed_in": "Raman", "gruneisen_parameter": 0.4, "slope_cm-1_per_GPa": 0.5, "kinetic_energy_and_motion": "As 46%, Mg 31%, N 23%"}, {"frequency_cm-1": 195, "symmetry": "A1", "allowed_in": "Raman and infrared", "gruneisen_parameter": 0.42, "slope_cm-1_per_GPa": 0.6, "kinetic_energy_and_motion": "As 47%, Mg 31%, N 22%"}, {"frequency_cm-1": 264, "symmetry": "A1", "allowed_in": "Raman and infrared", "gruneisen_parameter": 0.77, "slope_cm-1_per_GPa": 1.4, "kinetic_energy_and_motion": "Mg 55%, As 40%"}, {"frequency_cm-1": 273, "symmetry": "B1", "allowed_in": "Raman and infrared", "gruneisen_parameter": 0.69, "slope_cm-1_per_GPa": 1.3, "kinetic_energy_and_motion": "Mg 91%"}, {"frequency_cm-1": 279, "symmetry": "A2", "allowed_in": "Raman", "gruneisen_parameter": 0.45, "slope_cm-1_per_GPa": 0.9, "kinetic_energy_and_motion": "Mg 72%"}, {"frequency_cm-1": 280, "symmetry": "B2", "allowed_in": "Raman and infrared", "gruneisen_parameter": 0.53, "slope_cm-1_per_GPa": 1.1, "kinetic_energy_and_motion": "As 63%, Mg 28%"}, {"frequency_cm-1": 281, "symmetry": "A2", "allowed_in": "Raman", "gruneisen_parameter": 0.55, "slope_cm-1_per_GPa": 1.1, "kinetic_energy_and_motion": "Mg 84%"}, {"frequency_cm-1": 287, "symmetry": "B2", "allowed_in": "Raman and infrared", "gruneisen_parameter": 0.31, "slope_cm-1_per_GPa": 0.6, "kinetic_energy_and_motion": "Mg 60%, As 25%"}, {"frequency_cm-1": 336, "symmetry": "B1", "allowed_in": "Raman and infrared", "gruneisen_parameter": 1.34, "slope_cm-1_per_GPa": 3.2, "kinetic_energy_and_motion": "Mg 50%, N 34%, As 16%"}, {"frequency_cm-1": 339, "symmetry": "A2", "allowed_in": "Raman", "gruneisen_parameter": 1.22, "slope_cm-1_per_GPa": 3.0, "kinetic_energy_and_motion": "Mg 46%, N 40%"}, {"frequency_cm-1": 349, "symmetry": "A1", "allowed_in": "Raman and infrared", "gruneisen_parameter": 1.26, "slope_cm-1_per_GPa": 3.1, "kinetic_energy_and_motion": "Mg 65%, As 28%"}, {"frequency_cm-1": 355, "symmetry": "B2", "allowed_in": "Raman and infrared", "gruneisen_parameter": 1.37, "slope_cm-1_per_GPa": 3.5, "kinetic_energy_and_motion": "Mg 83%"}, {"frequency_cm-1": 364, "symmetry": "B1", "allowed_in": "Raman and infrared", "gruneisen_parameter": 0.96, "slope_cm-1_per_GPa": 2.5, "kinetic_energy_and_motion": "Mg 80%"}, {"frequency_cm-1": 370, "symmetry": "A1", "allowed_in": "Raman and infrared", "gruneisen_parameter": 0.9, "slope_cm-1_per_GPa": 2.4, "kinetic_energy_and_motion": "Mg 81%"}, {"frequency_cm-1": 386, "symmetry": "B2", "allowed_in": "Raman and infrared", "gruneisen_parameter": 1.16, "slope_cm-1_per_GPa": 3.2, "kinetic_energy_and_motion": "Mg 73%, As 23%"}, {"frequency_cm-1": 435, "symmetry": "A2", "allowed_in": "Raman", "gruneisen_parameter": 1.58, "slope_cm-1_per_GPa": 4.9, "kinetic_energy_and_motion": "N 59%, Mg 39%"}, {"frequency_cm-1": 448, "symmetry": "A1", "allowed_in": "Raman and infrared", "gruneisen_parameter": 1.07, "slope_cm-1_per_GPa": 3.4, "kinetic_energy_and_motion": "N 72%, Mg 23%"}, {"frequency_cm-1": 455, "symmetry": "B1", "allowed_in": "Raman and infrared", "gruneisen_parameter": 1.36, "slope_cm-1_per_GPa": 4.4, "kinetic_energy_and_motion": "N 67%, Mg 30%"}, {"frequency_cm-1": 475, "symmetry": "B1", "allowed_in": "Raman and infrared", "gruneisen_parameter": 1.33, "slope_cm-1_per_GPa": 4.5, "kinetic_energy_and_motion": "N 89%"}, {"frequency_cm-1": 498, "symmetry": "A2", "allowed_in": "Raman", "gruneisen_parameter": 1.21, "slope_cm-1_per_GPa": 4.3, "kinetic_energy_and_motion": "N 90%"}, {"frequency_cm-1": 511, "symmetry": "A2", "allowed_in": "Raman", "gruneisen_parameter": 1.55, "slope_cm-1_per_GPa": 5.7, "kinetic_energy_and_motion": "N 79%, Mg 20%"}, {"frequency_cm-1": 512, "symmetry": "B2", "allowed_in": "Raman and infrared", "gruneisen_parameter": 0.8, "slope_cm-1_per_GPa": 2.9, "kinetic_energy_and_motion": "N 87%"}, {"frequency_cm-1": 536, "symmetry": "B1", "allowed_in": "Raman and infrared", "gruneisen_parameter": 1.39, "slope_cm-1_per_GPa": 5.3, "kinetic_energy_and_motion": "N 83%"}, {"frequency_cm-1": 544, "symmetry": "A1", "allowed_in": "Raman and infrared", "gruneisen_parameter": 1.44, "slope_cm-1_per_GPa": 5.6, "kinetic_energy_and_motion": "N 81%"}, {"frequency_cm-1": 547, "symmetry": "B2", "allowed_in": "Raman and infrared", "gruneisen_parameter": 1.46, "slope_cm-1_per_GPa": 5.7, "kinetic_energy_and_motion": "N 75%, Mg 22%"}, {"frequency_cm-1": 578, "symmetry": "A1", "allowed_in": "Raman and infrared", "gruneisen_parameter": 1.39, "slope_cm-1_per_GPa": 5.8, "kinetic_energy_and_motion": "N 91%"}, {"frequency_cm-1": 647, "symmetry": "B2", "allowed_in": "Raman and infrared", "gruneisen_parameter": 1.19, "slope_cm-1_per_GPa": 5.5, "kinetic_energy_and_motion": "N 90%; stretches As–N"}, {"frequency_cm-1": 722, "symmetry": "A1", "allowed_in": "Raman and infrared", "gruneisen_parameter": 1.35, "slope_cm-1_per_GPa": 6.9, "kinetic_energy_and_motion": "N 96%; stretches As–N"}, {"frequency_cm-1": 723, "symmetry": "B2", "allowed_in": "Raman and infrared", "gruneisen_parameter": 1.38, "slope_cm-1_per_GPa": 7.1, "kinetic_energy_and_motion": "N 93%; stretches As–N"}, {"frequency_cm-1": 805, "symmetry": "A2", "allowed_in": "Raman", "gruneisen_parameter": 1.08, "slope_cm-1_per_GPa": 6.2, "kinetic_energy_and_motion": "N 86%; stretches As–N"}, {"frequency_cm-1": 806, "symmetry": "B1", "allowed_in": "Raman and infrared", "gruneisen_parameter": 1.1, "slope_cm-1_per_GPa": 6.3, "kinetic_energy_and_motion": "N 87%; stretches As–N"}, {"frequency_cm-1": 816, "symmetry": "B2", "allowed_in": "Raman and infrared", "gruneisen_parameter": 1.03, "slope_cm-1_per_GPa": 6.0, "kinetic_energy_and_motion": "N 98%; stretches As–N"}, {"frequency_cm-1": 838, "symmetry": "A1", "allowed_in": "Raman and infrared", "gruneisen_parameter": 0.97, "slope_cm-1_per_GPa": 5.8, "kinetic_energy_and_motion": "N 94%; stretches As–N"}], "bulk_modulus_GPa": 140, "percent_change_of_axes_for_1_percent_of_volume": {"a": 0.25, "b": 0.28, "c": 0.47}}, "structure": {"cell": {"a": 9.93, "b": 5.745, "c": 5.036}, "sites": [["Mg", "8b", 0.1661, 0.163, 0], ["As", "4a", 0, 0.3334, 0.5005], ["N", "4a", 0, 0.3675, 0.8674], ["N", "8b", 0.1494, 0.1884, 0.4138]], "relaxed_in": "r²SCAN", "starting_structure": "a calculated one, made by putting other elements into a structure from the Materials Project or the Crystallography Open Database and relaxing it with the learned potential PET-OMat"}, "ground_state": {"method": "r²SCAN", "program": "dft", "energy_above_hull_meV_per_atom": 0, "magnetic_order": "none"}, "notes_on_the_results": {"notes": ["A separate calculation of its harmonic spectrum, by frozen waves, found no imaginary mode at its own wavevectors."]}, "run_times": {"this_property": ["r²SCAN relaxation in a fixed cell, 8 runs (12 atoms, 256 k-points): from 10 s (2 steps) to 23 s (4 steps) on 16 vCPUs (AMD EPYC), summing to 2.0 min.", "r²SCAN DFPT Γ-point phonons with their ground state, 3 runs (12 atoms, 72 k-points): 18 to 23 s each on 16 vCPUs (AMD EPYC), summing to 60 s.", "Together these used 49 vCPU-minutes."]}}